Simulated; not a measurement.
{"material": "amorphous SiO₂/largely crystalline HfO₂ with an oxide layer of 75% B and 25% Ti", "family": "dipole layers between amorphous silica and largely crystalline hafnia", "design": {"dopant": "B", "codopant": "Ti", "share": 25}, "added_cations_1e14_per_cm2": {"B": 5.44, "Ti": 1.81}, "method": "Learned potentials made this structure. NEP89 quenched the two films, and PET-MAD relaxed them, and then, with every mass set to 25 u, melted the middle of the stack at 5000 K, held it at 3200 K for 4.5 ps, cooled it to 1400 K in 9 ps and then to 100 K, and relaxed it. r²SCAN at 500 eV (PAW, Γ point, dipole correction) then relaxed it for up to 12 steps, towards 0.12 eV/Å. Atoms tagged 0 stayed where the potentials put them, and those tagged 2 moved as one body. The undoped stacks' and crystalline oxides' values were calculated beforehand in the DFT code, with the same PAW files. A threshold shift is the vacuum step of a blank, which is the same stack with a layer of HfO₂, less this stack's.", "check_against_measurements": "This method missed its check: for six elements, differences between mean shifts were 0.32 V off, where 0.25 was allowed and predicting no change gives 0.44. That supports a large change's direction, and not its size. The other quantities are unchecked. No measured shift was compared for B. Measured with Ti alone, in other stacks: about +0.25 V for 1 nm of its oxide (Maeng et al., Applied Physics Letters 96, 082905, 2010).", "limits": "There is no silicon channel, gate metal or fixed charge, and the layer was put at the interface by hand. The potentials have no explicit long-range electrostatics. PET-MAD's energies favour large dipoles more than r²SCAN's do, so it probably exaggerates differences between layers. The slab's free faces can set its gap. The melt's height is fixed by an assumed volume for each oxide, which the added thickness mostly repeats.", "note": "This is one small glass. Its step scatters from glass to glass by 0.6 to 1.2 V, depending on the layer, so only the mean of many is a prediction. A state's shares are as the DFT code divides it among the atoms, and another division would give other shares.", "zero_of_the_shifts": "The blank only adds HfO₂ to HfO₂, which should shift nothing, yet its vacuum step lies 0.26 ± 0.05 V from that of the stack with no layer, for an unknown cause. So the zero of these shifts is unsure by about that much, and those from the blank were mostly more negative than the measured ones. This layer's mean shift is negative from the blank and positive from the stack with no layer, so the calculation doesn't show which way it moves a threshold.", "threshold_shift_of_all_cells_V": {"mean": -0.088, "standard_error": 0.072, "cells": 128, "mean_from_the_stack_with_no_layer": 0.177}, "r2SCAN": {"vacuum_step_hafnia_less_silica_eV": -1.001, "slab_gap_eV": 3.554, "highest_filled_state_shares": {"Si": 0.0, "O": 0.95, "Hf": 0.05, "Ti": 0.0, "B": 0.0}, "lowest_empty_state_shares": {"Si": 0.01, "O": 0.2, "Hf": 0.02, "Ti": 0.76, "B": 0.01}, "threshold_shift_V": -0.916, "largest_force_left_eV_per_angstrom": 0.501, "dopants": {"B": {"effective_coordination_number": 3.12, "oxygen_bond_angstrom": 1.386, "share_of_its_oxygens_on_Si": 0.11, "share_of_its_oxygens_on_Hf": 0.78}, "Ti": {"effective_coordination_number": 3.83, "oxygen_bond_angstrom": 1.826, "share_of_its_oxygens_on_Si": 0.43, "share_of_its_oxygens_on_Hf": 0.29}}, "Si_O_Si_bridges": 43, "oxygens_on_one_Si": 10, "O_O_bonds": 0}, "structure_from_the_learned_potentials": {"cell_angstrom": [10.5, 10.5, 29.0], "elements": "Si Si O O Si O Si O O O O O Si O O O Si O O O O Si O O Si O O O O O Si O O O O O O Si O O Si O O O Si O O O O O O Si O Si O O O Si O Si Si O Si Si Si Si Si O Si O Si O O O O Hf O Hf O O Hf O O Hf Hf Hf O Hf Hf O Hf O O O O O O O O Hf Hf O O O Hf Hf O Hf O O O O O Hf O O Hf Hf O O O Hf O O O O O Hf O O O Hf Hf O O O O Hf Hf Hf O O O O O Ti O Ti O B O O O B O B B B O O B O O O O", "tags": "111011001010100101001111001110011000111011100111001000000111101000000110222122221111121121111222212122212212221121122211112111211122212211212121111111111111111111111", "positions_angstrom": [[0.592, 8.287, 10.76], [9.804, 4.433, 11.515], [9.722, 7.685, 10.066], [8.092, 8.083, 7.891], [0.184, 2.753, 9.227], [6.294, 3.42, 15.869], [3.524, 4.917, 7.916], [3.116, 3.634, 6.972], [1.466, 9.384, 9.894], [4.098, 6.416, 5.424], [4.193, 3.09, 11.497], [0.769, 2.7, 5.995], [8.433, 7.451, 17.118], [2.774, 8.664, 6.394], [2.64, 6.227, 7.557], [7.674, 1.471, 9.821], [5.498, 5.743, 6.057], [0.123, 4.124, 10.139], [1.29, 6.825, 5.469], [4.812, 10.078, 5.988], [3.81, 8.42, 10.582], [4.402, 4.5, 10.695], [0.102, 5.324, 12.586], [10.318, 7.518, 14.662], [6.309, 0.128, 6.183], [5.06, 5.32, 7.563], [3.32, 7.665, 13.112], [3.988, 5.822, 11.5], [3.4, 4.473, 9.436], [6.863, 2.955, 7.626], [2.055, 2.389, 6.951], [5.154, 1.937, 9.381], [1.654, 7.097, 11.102], [10.346, 6.828, 7.81], [1.585, 2.335, 8.51], [8.13, 5.674, 8.904], [0.589, 1.106, 12.919], [7.342, 0.528, 11.103], [5.937, 1.076, 11.739], [6.619, 6.899, 6.0], [9.94, 1.542, 11.866], [10.396, 1.552, 10.305], [6.621, 6.997, 10.872], [3.594, 10.123, 8.424], [2.75, 7.057, 6.163], [8.32, 5.056, 11.362], [5.968, 4.586, 10.238], [7.253, 9.454, 10.757], [6.418, 1.572, 5.423], [9.166, 7.465, 5.569], [8.604, 0.639, 12.109], [3.431, 10.082, 6.817], [10.021, 4.987, 6.058], [7.791, 7.989, 6.283], [2.642, 0.963, 6.453], [6.151, 4.342, 5.449], [6.517, 0.387, 7.768], [3.209, 7.239, 11.565], [0.123, 9.014, 12.128], [3.07, 9.732, 9.916], [4.636, 1.639, 10.894], [9.66, 3.036, 7.979], [7.229, 5.586, 10.31], [9.029, 7.041, 8.73], [10.364, 6.546, 6.199], [6.956, 3.012, 5.993], [6.589, 1.735, 8.653], [8.534, 3.008, 5.596], [9.867, 3.431, 6.404], [9.499, 3.035, 12.257], [7.025, 8.247, 11.834], [7.341, 9.453, 5.73], [5.997, 7.359, 23.57], [8.389, 9.108, 21.563], [3.189, 0.358, 23.518], [2.947, 1.278, 16.405], [5.668, 2.108, 21.759], [9.806, 0.355, 22.049], [5.996, 0.359, 23.571], [3.139, 9.109, 21.561], [6.528, 5.615, 15.22], [7.334, 0.017, 18.943], [3.92, 5.478, 18.649], [5.354, 3.798, 18.122], [10.107, 5.598, 14.435], [7.14, 9.108, 23.148], [1.168, 5.232, 17.817], [10.436, 2.251, 18.942], [4.555, 7.358, 22.044], [6.727, 5.071, 19.116], [3.077, 2.155, 19.489], [9.797, 1.84, 14.771], [4.64, 7.683, 20.011], [5.668, 5.608, 21.758], [3.139, 2.109, 21.561], [0.747, 0.355, 23.574], [3.139, 5.612, 21.562], [4.602, 1.735, 15.27], [8.437, 3.859, 23.523], [8.63, 5.602, 19.406], [1.892, 5.605, 23.149], [5.996, 3.859, 23.572], [0.417, 9.107, 21.761], [9.313, 8.765, 17.415], [7.142, 5.608, 23.149], [1.892, 2.106, 23.149], [9.96, 0.389, 19.813], [7.141, 2.107, 23.149], [0.747, 3.856, 23.577], [3.187, 3.858, 23.517], [9.54, 7.351, 19.96], [1.971, 7.588, 19.341], [8.388, 2.109, 21.564], [5.553, 6.757, 18.548], [3.374, 9.938, 16.94], [3.188, 7.359, 23.52], [9.804, 7.356, 22.049], [4.556, 3.859, 22.045], [1.558, 3.464, 19.705], [9.525, 3.891, 19.842], [7.402, 7.622, 18.459], [2.176, 5.603, 19.47], [0.416, 5.606, 21.762], [1.621, 1.351, 18.131], [9.073, 5.989, 17.439], [7.592, 7.208, 15.741], [0.416, 2.106, 21.764], [3.359, 8.967, 19.163], [10.248, 3.398, 17.134], [3.705, 2.756, 17.576], [0.748, 7.356, 23.574], [1.893, 9.105, 23.148], [9.804, 3.856, 22.05], [8.607, 1.702, 17.754], [8.438, 7.358, 23.523], [8.438, 0.357, 23.521], [6.384, 2.121, 18.299], [8.845, 9.264, 19.326], [4.556, 0.36, 22.046], [8.548, 2.696, 15.913], [5.667, 9.109, 21.758], [3.902, 0.317, 19.808], [8.388, 5.61, 21.564], [3.765, 8.146, 15.319], [5.579, 5.563, 16.868], [9.529, 8.671, 13.556], [8.415, 9.691, 14.608], [6.651, 9.98, 14.54], [5.62, 9.52, 15.873], [0.506, 1.438, 14.252], [8.309, 7.668, 12.68], [6.154, 8.974, 13.032], [5.124, 6.478, 14.18], [7.396, 1.239, 18.391], [3.453, 0.536, 10.842], [4.336, 8.924, 16.359], [4.105, 7.436, 14.221], [5.851, 2.179, 15.369], [6.97, 1.411, 15.016], [8.416, 4.565, 14.911], [0.623, 4.472, 16.87], [1.585, 1.339, 15.035], [4.576, 8.201, 17.599], [0.888, 4.688, 15.535], [4.523, 3.483, 19.94]]}, "structure_after_r2SCAN": {"cell_angstrom": [10.5, 10.5, 29.0], "elements": "Si Si O O Si O Si O O O O O Si O O O Si O O O O Si O O Si O O O O O Si O O O O O O Si O O Si O O O Si O O O O O O Si O Si O O O Si O Si Si O Si Si Si Si Si O Si O Si O O O O Hf O Hf O O Hf O O Hf Hf Hf O Hf Hf O Hf O O O O O O O O Hf Hf O O O Hf Hf O Hf O O O O O Hf O O Hf Hf O O O Hf O O O O O Hf O O O Hf Hf O O O O Hf Hf Hf O O O O O Ti O Ti O B O O O B O B B B O O B O O O O", "tags": "111011001010100101001111001110011000111011100111001000000111101000000110222122221111121121111222212122212212221121122211112111211122212211212121111111111111111111111", "positions_angstrom": [[0.611, 8.258, 10.764], [9.768, 4.365, 11.606], [9.742, 7.673, 10.057], [8.092, 8.083, 7.891], [0.183, 2.765, 9.23], [5.899, 3.303, 15.205], [3.524, 4.917, 7.916], [3.116, 3.634, 6.972], [1.496, 9.342, 9.894], [4.098, 6.416, 5.424], [4.211, 3.02, 11.499], [0.769, 2.7, 5.995], [8.808, 7.2, 16.82], [2.774, 8.664, 6.394], [2.64, 6.227, 7.557], [7.689, 1.458, 9.802], [5.498, 5.743, 6.057], [0.102, 4.096, 10.21], [1.29, 6.825, 5.469], [4.812, 10.078, 5.988], [3.823, 8.318, 10.485], [4.403, 4.416, 10.668], [-0.081, 5.296, 12.736], [10.526, 7.513, 14.574], [6.309, 0.128, 6.183], [5.06, 5.32, 7.563], [3.478, 7.598, 13.029], [3.972, 5.73, 11.461], [3.395, 4.415, 9.414], [6.863, 2.955, 7.626], [2.055, 2.389, 6.951], [5.16, 1.904, 9.391], [1.654, 7.053, 11.132], [10.346, 6.828, 7.81], [1.585, 2.335, 8.51], [8.13, 5.674, 8.904], [0.855, 1.07, 12.664], [7.407, 0.488, 11.077], [6.011, 1.051, 11.741], [6.619, 6.899, 6.0], [10.035, 1.469, 11.807], [10.385, 1.516, 10.226], [6.626, 6.946, 10.849], [3.594, 10.123, 8.424], [2.75, 7.057, 6.163], [8.255, 4.908, 11.364], [5.959, 4.534, 10.198], [7.262, 9.423, 10.716], [6.418, 1.572, 5.423], [9.166, 7.465, 5.569], [8.702, 0.558, 12.046], [3.431, 10.082, 6.817], [10.021, 4.987, 6.058], [7.791, 7.989, 6.283], [2.642, 0.963, 6.453], [6.151, 4.342, 5.449], [6.517, 0.387, 7.768], [3.235, 7.166, 11.508], [0.141, 9.013, 12.109], [3.099, 9.675, 9.907], [4.682, 1.57, 10.91], [9.66, 3.036, 7.979], [7.223, 5.53, 10.295], [9.029, 7.041, 8.73], [10.364, 6.546, 6.199], [6.956, 3.012, 5.993], [6.589, 1.735, 8.653], [8.534, 3.008, 5.596], [9.867, 3.431, 6.404], [9.559, 2.923, 12.3], [7.054, 8.208, 11.794], [7.341, 9.453, 5.73], [6.503, 7.028, 23.324], [8.895, 8.777, 21.317], [3.696, 0.027, 23.272], [3.349, 0.84, 16.155], [6.174, 1.778, 21.513], [10.312, 0.024, 21.802], [6.502, 0.028, 23.324], [3.646, 8.779, 21.315], [6.71, 5.23, 14.861], [7.724, -0.129, 18.723], [4.407, 5.053, 18.384], [5.821, 3.489, 17.757], [10.071, 5.591, 14.642], [7.647, 8.777, 22.902], [1.582, 4.927, 17.68], [10.973, 1.917, 18.752], [5.061, 7.028, 21.797], [7.262, 4.738, 18.842], [3.642, 1.785, 19.232], [10.236, 1.429, 14.692], [5.107, 7.332, 19.808], [6.174, 5.277, 21.512], [3.645, 1.779, 21.315], [1.254, 0.024, 23.328], [3.645, 5.281, 21.315], [5.031, 1.027, 14.859], [8.944, 3.529, 23.276], [9.153, 5.277, 19.128], [2.399, 5.275, 22.902], [6.503, 3.529, 23.326], [0.924, 8.776, 21.514], [9.644, 8.545, 17.148], [7.648, 5.277, 22.902], [2.398, 1.776, 22.902], [10.455, 0.024, 19.615], [7.648, 1.777, 22.903], [1.253, 3.526, 23.33], [3.694, 3.528, 23.27], [9.935, 7.068, 19.686], [2.437, 7.21, 19.205], [8.895, 1.779, 21.318], [6.014, 6.4, 18.37], [3.747, 9.591, 16.936], [3.695, 7.028, 23.273], [10.311, 7.025, 21.802], [5.062, 3.529, 21.798], [2.152, 3.131, 19.492], [10.066, 3.585, 19.619], [7.775, 7.352, 18.13], [2.672, 5.235, 19.272], [0.923, 5.276, 21.516], [2.113, 1.053, 17.892], [9.594, 5.793, 17.144], [8.112, 6.742, 15.385], [0.922, 1.776, 21.517], [3.783, 8.616, 19.0], [10.657, 3.118, 17.001], [4.329, 2.209, 17.276], [1.255, 7.026, 23.327], [2.4, 8.774, 22.901], [10.311, 3.525, 21.803], [9.363, 1.135, 17.53], [8.944, 7.028, 23.277], [8.944, 0.026, 23.275], [7.29, 2.027, 17.505], [9.234, 9.005, 19.071], [5.062, 0.029, 21.799], [8.968, 2.288, 15.796], [6.173, 8.778, 21.512], [4.428, -0.032, 19.607], [8.895, 5.28, 21.317], [4.034, 7.988, 15.192], [6.156, 5.288, 16.66], [9.564, 8.584, 13.53], [8.382, 9.6, 14.501], [6.628, 9.981, 14.447], [5.971, 9.201, 15.88], [0.909, 1.174, 14.032], [8.351, 7.619, 12.59], [6.158, 8.912, 12.976], [5.326, 6.328, 14.015], [8.05, 0.957, 18.017], [3.532, 0.434, 10.869], [4.694, 8.589, 16.275], [4.322, 7.292, 14.072], [6.04, 1.977, 14.927], [7.312, 1.423, 14.78], [8.568, 4.127, 14.958], [0.956, 4.24, 16.716], [2.045, 0.997, 14.729], [4.916, 7.752, 17.426], [1.036, 4.598, 15.391], [5.173, 3.035, 19.594]]}, "run_times": ["melt and quench of 2 cells with the learned potential PET-MAD, 64 runs (165 atoms): 2,406 to 5,073 s each on 4 vCPUs (AMD EPYC, Intel Xeon).", "r²SCAN relaxation, 128 runs (165 atoms): 118 to 1,093 s each on 16 vCPUs (AMD EPYC, Intel Xeon).", "HSE06 single point, 4 runs (165 atoms): 463 to 652 s each on 16 vCPUs (AMD EPYC, Intel Xeon)."]}